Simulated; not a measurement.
{"formula": "Nb3SBr3Cl4", "space_group": "P3m1", "property": "Bader charges", "method": {"name": "r²SCAN+rVV10, with Bader's analysis of the density", "program": "our DFT code", "known_error": "In our tests on over 100 crystals, our DFT code's and VASP's mean charges of an element differed by 0.01 e in the median, and by about 0.3 e at most, in perchlorates, where our DFT code's match a calculation with all the electrons."}, "notes": ["A Bader charge is not an oxidation state: in a salt it's usually smaller, and in an alloy it also counts how the atoms share the space.", "Our own script averages the atoms' charges, and gives any maximum of the density on a bond between two like atoms of a non-metal or metalloid to those atoms."], "caution": "The crystal's structure or ground state is in some doubt; see the notes after the results.", "values": {"mean_charges_e": {"Nb": 1.61, "S": -0.86, "Br": -0.47, "Cl": -0.64}, "mean_basin_volumes_Å3": {"Nb": 13.4, "S": 24.3, "Br": 28.6, "Cl": 26.7}}, "structure": {"cell": {"a": 6.915, "c": 6.214}, "sites": [["Nb", "3d", 0.1386, 0.8614, 0], ["S", "1a", 0, 0, 0.2768], ["Br", "3d", 0.8291, 0.1709, 0.7254], ["Cl", "1b", "1/3", "2/3", 0.7902], ["Cl", "3d", 0.4999, 0.5001, 0.2143]], "relaxed_in": "r²SCAN+rVV10", "starting_structure": "a calculated one, made by putting other elements into a structure from the Materials Project or the Crystallography Open Database and relaxing it with the learned potential PET-OMat"}, "ground_state": {"method": "r²SCAN+rVV10", "program": "our DFT code", "energy_above_hull_meV_per_atom": 19, "magnetic_order": "none"}, "notes_on_the_results": {"notes": ["The remaining notes are on the crystal's structure and ground state.", "At its size, the gap in r²SCAN+rVV10 is typically 20 to 40% too narrow, by our tests, and can be under half the real one."]}, "run_times": {"this_property": ["Our DFT code, r²SCAN+rVV10 single point with Bader charges (11 atoms, 180 k-points): 49 s on 4 vCPUs (Intel Xeon)."]}}